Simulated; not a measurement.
{"formula": "Li2HfF6", "space_group": "P-31m", "property": "point defect", "of": {"defect": "Nb on Hf's site"}, "method": {"name": "r²SCAN supercell at one k-point, searched from several starting structures in PBEsol, corrected for its size, and set against HSE06's band edges", "program": "VASP 6.6.1, with our DFT code for the band edges and the permittivity, and pydefect 0.10.1 for the correction"}, "notes": ["Charges from +1 to −3 were calculated, in a supercell of 72 atoms whose images lie 9.9 Å apart. There, at one mean-value k-point, away from Γ, VASP relaxed 19 defect structures with PBEsol, and then, with r²SCAN, the best at each charge that the defect held. A relaxation stops, often at its first step in the second functional, once it is predicted to gain under 4 meV more in the first or 8 meV in the second, and that gain is counted. One that runs out of steps may have up to 50 meV left. The size correction (after Kumagai and Oba) uses a static permittivity of 7.9 to 9.8 by axis.", "The band edges are HSE06's, by our DFT code, 9.9 eV apart. Aligned by the mean electrostatic potential, HSE06's valence-band top lies 1.06 eV below r²SCAN's, and its conduction-band bottom 0.59 eV above r²SCAN's, whose gap is 8.25 eV with the supercell's settings. These values leave out spin–orbit coupling, which narrows the ground state's gap by 0.08 eV. Unless it is said below, a deep level stays put while those edges move, so its depth changes by that edge's shift.", "Each charge's spin was chosen at a k-point that splits degenerate levels, and in PBEsol unless another came close there, so a higher one may be the true one. Only the nearest neighbours are listed, so longer bonds may be left out.", "The remaining notes are on the crystal's structure and ground state.", "The gap of a halide in r²SCAN is typically 25 to 35% too narrow, by our tests."], "caution": "Some of these results are doubtful; see the notes after them.", "values": {"stable_charges": null, "transition_levels": null}, "structure": {"cell": {"a": 4.942, "c": 4.62}, "sites": [["Li", "2c", "1/3", "2/3", 0], ["Hf", "1b", 0, 0, 0.5], ["F", "6k", 0.3293, 0, 0.2442]], "relaxed_in": "r²SCAN", "starting_structure": "a measured one from the Crystallography Open Database"}, "ground_state": {"method": "r²SCAN", "program": "our DFT code", "energy_above_hull_meV_per_atom": 0, "magnetic_order": "none"}, "notes_on_the_results": {"notes": ["The defect's levels aren't settled, since at a charge of −3 a run didn't finish or didn't settle.", "The study goes on without counting those runs of the defect, so none of the numbers below is settled. As the Fermi level rises through the gap, the defect's charge goes from +1 to 0, then −1, then −2. (+1/0) lies 5.58 eV above the valence-band top and 4.32 eV below the conduction-band bottom. (0/−1) lies 7.31 eV above the valence-band top and 2.60 eV below the conduction-band bottom. (−1/−2) lies 9.34 eV above the valence-band top and 0.56 eV below the conduction-band bottom. A missing state could only deepen the donor level.", "At a charge of +1, it has 6 F at 1.93 Å, where Hf had 6 F at 2.01 Å. At a charge of 0, with one unpaired electron and 93% of the atoms' spin on one Nb, it has 6 F at 2.01 to 2.05 Å, where Hf had 6 F at 2.01 Å. At a charge of −1, with two unpaired electrons and 94% of the atoms' spin on one Nb, it has 6 F at 2.12 Å, where Hf had 6 F at 2.01 Å. At a charge of −2, with three unpaired electrons and 94% of the atoms' spin on one Nb, it has 6 F at 2.23 Å, where Hf had 6 F at 2.01 Å.", "Formation energy, not settled: 0.32 eV with the Fermi level in mid-gap (−4.64 eV at the valence-band top and −2.21 eV at the conduction-band bottom), under the conditions of growth that favour the defect most, with chemical potentials, counted from the elements at 0 K, of −0.48 eV for Nb and −4.50 eV for Hf, in equilibrium with solid Li₄HfF₈ (structure by analogy), solid Nb₂F₅ from the Materials Project and solid LiNbF₆ from the Materials Project. Where the energy is below zero, the defect would form until it had moved the Fermi level.", "At a charge of 0 the defect can capture a hole from the valence-band top, which frees 5.58 eV. Its luminescence isn't settled, since its levels aren't, so these numbers are only for information. The atoms then move, by 1.8 amu^½ Å in mass-weighted distance, and give 1.75 eV to phonons, so the emission peaks at 3.83 eV. Of that relaxation, 0.75 eV is the correction for the cell's size, mostly for the ions' polarisation beyond it. The motion and its forces are only those within the cell. By the forces that set off that motion, the phonons' mean energy is 69 meV, and so the Huang–Rhys factor is 25. That makes the band 0.82 eV wide at half its height in the cold, and 0.88 eV at 300 K. The two states' parabolas cross 2.1 eV up, which is the classical barrier to capture without light. Any error in HSE06's gap passes into these energies.", "At a charge of −3 at least one starting structure didn't settle, or rearranged the whole cell, and is left out. Where Nb has a partly filled d or f shell, its levels are less sure, since r²SCAN misplaces such a shell.", "The remaining notes are on the crystal's structure and ground state.", "Learned potentials relaxed some other structures of this formula and put them higher, and DFT didn't calculate them, so one may still be lower."], "on_the_method": {"known_error": "Twenty donors' levels were 0.15 eV from measured ones on average, but the seven deeper than 0.1 eV were 0.4 off and the worst 1.4; formation energies were 0.5 eV off for Schottky and Frenkel pairs, nearly all in halides, and a like calculation of neutral oxygen vacancies was 0.8 eV off."}}, "run_times": {"this_property": ["Our DFT code, r²SCAN single point (9 atoms, 5×5×5 k-mesh): 7 s on 4 vCPUs (Intel Xeon).", "Our DFT code, HSE06 single point with band energies (9 atoms, 4×4×4 k-mesh, bands at 2 k-points): 8 s on 16 vCPUs (AMD EPYC).", "Our DFT code, r²SCAN single point with band energies (9 atoms, 252 k-points, bands at 4 k-points): 10 s on 4 vCPUs (Intel Xeon).", "Our DFT code, r²SCAN DFPT Γ-point phonons, permittivity and Born charges with their ground state (9 atoms, 5×5×5 k-mesh, further k-points of its own for the field's response): 13 s on 16 vCPUs (Intel Xeon).", "pydefect, finite-size charge corrections, 22 runs: 2 to 4 s each on 4 vCPUs, summing to 50 s.", "Its runs, timed or not, include those on the perfect crystal, and any on an element, but not those behind its hull of competing phases."]}}